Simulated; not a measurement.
{"formula": "Mo2CrSi", "space_group": "P4_2/mmc", "property": "magnetic ground state among collinear orders", "method": {"name": "r²SCAN", "program": "dft", "known_error": "On metals of V to Ni other than oxides and halides in our tests, it told rightly whether a magnet has a net moment or is an antiferromagnet in 82 of 96, made strong magnets' net moments 14% too large on average, and gave moments to 13 of 22 that have no magnetic order. Its competing phases and elements may have used any of our builds. Put on one zero, their energies agreed within 0.13 meV per atom in nine of ten, but about one magnetic run in fifty ended in another state."}, "notes": ["The moments are spins alone, and a site's is that within a sphere whose radius is about 0.4 of its atom's shortest bond.", "r²SCAN puts the magnetic metals Cr, Fe and Co too low in energy beside many of their compounds, so one that has been made can seem unstable, most of all where that element is among its competing phases.", "Plain r²SCAN's moments in the antiferromagnetic metals that we tested were about right where the measured ones are large, but 1 to 2 μB too high where those are about 2 μB or less. Plain r²SCAN also gives moments, small or large, to many metals that have no magnetic order."], "caution": "Some of these results are doubtful; see the notes after them.", "structure": {"cell": {"a": 4.858, "c": 4.728}, "sites": [["Mo", "4j", 0.253, 0, 0], ["Cr", "2f", 0.5, 0.5, 0.25], ["Si", "2c", 0, 0.5, 0]], "relaxed_in": "r²SCAN", "starting_structure": "a calculated one from the Open Quantum Materials Database"}, "values": {"magnetic_order": "antiferromagnetic", "kind_of_order_is_decided_in_this_method": true, "net_moment_μB_per_formula_unit": 0.0, "site_moments_μB": {"Cr": [2.15, -2.15]}, "list_of_orders": [{"order": "the ground state's order (spins opposed in all of the Cr–Cr pairs at 2.35 Å, none at 4.81 Å and none at 6.81 Å)", "energy_meV_per_magnetic_atom": -150}, {"order": "spins opposed in all of the Cr–Cr pairs at 2.35 Å, half at 4.81 Å and half at 6.81 Å", "energy_meV_per_magnetic_atom": -145}, {"order": "spins opposed in all of the Cr–Cr pairs at 2.35 Å, 1/4 at 4.81 Å and half at 6.81 Å", "energy_meV_per_magnetic_atom": -145}, {"order": "spins opposed in all of the Cr–Cr pairs at 2.35 Å, half at 4.81 Å and all at 6.81 Å", "energy_meV_per_magnetic_atom": -142}, {"order": "no moments", "energy_meV_per_magnetic_atom": 0}]}, "ground_state": {"method": "r²SCAN", "program": "dft", "energy_above_hull_meV_per_atom": 63}, "notes_on_the_results": {"notes": ["By their coarse meshes of k-points, the list's energies can be several meV off.", "Spins are opposed in all of the Cr–Cr pairs at 2.36 Å. The spins form alternating (001) layers, 2.4 Å apart.", "This is the lowest state found from 20 collinear starts. The list's distances and energies, per Cr, are from rougher runs with fewer k-points, on the structure relaxed from parallel spins. With the two compared states relaxed and with the full k-points, this state lies 177 meV per Cr below the state without moments. The list leaves out further states, from −140 up."]}}